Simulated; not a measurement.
{"formula": "RhSn", "space_group": "P2_13", "property": "Seebeck coefficient against doping and temperature", "of": {"carriers": "electrons"}, "method": {"name": "Boltzmann equation at a constant relaxation time, on r²SCAN's bands with spin–orbit coupling", "program": "The DFT code and BoltzTraP2 26.3.1", "known_error": "In our tests on six undoped semimetals at 300 K, it had the wrong sign in four, and missed the measured coefficients by 9 to 177 μV/K. In later tests with the DFT code on ScAs and WSi₂, whose bands overlap by over 1 eV, it had the right signs, and missed their small coefficients by up to 7 μV/K. Our only test on a doped crystal whose bands overlap by over 0.1 eV in r²SCAN was Cu₃SbSe₄, which is really a semiconductor, and there it missed measured coefficients by up to 340 μV/K."}, "notes": ["BoltzTraP2 interpolated the bands from 632 k-points that symmetry leaves distinct, and misses further points near the edges by about 3 meV.", "Each mass is that of one parabolic band with as many electrons and the same conductivity or Seebeck coefficient. Those are of the electrons alone, and count the undoped crystal's own among them.", "While one sign of carrier conducts, the coefficient depends on how the relaxation time changes with energy, and not on its length. The second set of values has scattering in proportion to the density of states, which in doped crystals missed measurements by more, nearly always falling short, and sometimes had the wrong sign. Among undoped semimetals it had the measured sign in CoSi, NbP, NbAs, TaAs and ScAs, but on r²SCAN's bands not in Fe₂VAl.", "Doping only moves the Fermi level in the static crystal's bands, which is crude at 10²¹ per cm³. Phonon drag and polarons are left out, and whether the crystal can be so doped or so heated isn't calculated.", "The remaining notes are on the crystal's structure and ground state.", "A real form can lie above another if it is made at high pressure or temperature. DFT can also misrank two forms, as r²SCAN puts rutile above anatase, and hcp Co above bcc."], "caution": "Some of these results are doubtful; see the notes after them.", "values": {"net_doping_per_cm3": [1e+18, 1e+19, 1e+20, 1e+21], "seebeck_coefficient_microvolt_per_K": {"300 K": [31, 31, 31, -6], "600 K": [39, 39, 37, -9], "900 K": [30, 30, 27, -15]}, "seebeck_coefficient_with_scattering_by_density_of_states_microvolt_per_K": {"300 K": [-10, -10, -13, -29], "600 K": [-34, -34, -35, -35], "900 K": [-44, -44, -44, -40]}, "conductivity_over_relaxation_time_1e18_per_ohm_m_s": {"300 K": [67, 66, 64, 51], "600 K": [69, 69, 67, 61], "900 K": [75, 75, 74, 72]}, "undoped_seebeck_coefficient_microvolt_per_K": {"300 K": 31, "600 K": 39, "900 K": 30}, "undoped_seebeck_coefficient_with_scattering_by_density_of_states_microvolt_per_K": {"300 K": -10, "600 K": -34, "900 K": -44}, "undoped_conductivity_over_relaxation_time_1e18_per_ohm_m_s": {"300 K": 67, "600 K": 69, "900 K": 75}, "undoped_carriers_of_each_sign_per_cm3": {"300 K": 6e+20, "600 K": 7.1e+20, "900 K": 8.9e+20}, "fermi_level_above_the_conduction_band_bottom_eV": {"300 K": [0.4, 0.4, 0.41, 0.5], "600 K": [0.41, 0.41, 0.42, 0.51], "900 K": [0.44, 0.44, 0.45, 0.53]}, "conductivity_mass_in_electron_masses": {"300 K": [0.59, 0.59, 0.6, 0.64], "600 K": [0.61, 0.61, 0.62, 0.66], "900 K": [0.64, 0.64, 0.64, 0.68]}, "seebeck_mass_in_electron_masses": {"300 K": [0.87, 0.87, 0.89, 1.1], "600 K": [0.95, 0.95, 0.96, 1.1], "900 K": [1.1, 1.1, 1.1, 1.2]}, "highest_power_factor_over_relaxation_time_1e10_W_per_m_K2_s": {"300 K": 0.19, "600 K": 0.45, "900 K": 1.7}, "doping_at_that_power_factor_per_cm3": {"300 K": 1e+21, "600 K": 1e+21, "900 K": 1e+21}, "seebeck_coefficient_at_that_power_factor_microvolt_per_K": {"300 K": -6, "600 K": -9, "900 K": -15}, "overlap_of_these_bands_eV": 0.52}, "structure": {"cell": {"a": 5.154}, "sites": [["Rh", "4a", 0.1055, 0.1055, 0.1055], ["Sn", "4a", 0.4101, 0.4101, 0.4101]], "relaxed_in": "r²SCAN", "starting_structure": "a measured one from the Crystallography Open Database"}, "ground_state": {"method": "r²SCAN", "program": "dft", "energy_above_hull_meV_per_atom": 27, "magnetic_order": "none"}, "notes_on_the_results": {"notes": ["The undoped crystal's own electrons and holes change the coefficient by 10 μV/K or more up to 10²¹ per cm³ at 300 K, up to 10²¹ at 600 K and up to 10²¹ at 900 K, and the second set's often at heavier doping and lower temperature too. Those values, of which some even have their sign reversed, hang on the overlap, and on giving electrons and holes the same relaxation time. HSE06 gives these bands no gap.", "The bands have an overlap of 0.52 eV, against an overlap of 0.56 eV without spin–orbit coupling. A narrow gap or an overlap can change much with the method, and these results with it.", "Within 0.3 eV of their bottom, the conduction bands have minima at R (one valley, shared by 2 bands). Valleys with a barrier of under 15 meV between them count as one.", "If the real crystal has a gap, even HSE06 may leave it too narrow or closed, since the structure was relaxed without one, which can move the bonds that set it.", "The undoped values hang on the overlap, and the coefficient above all on the assumption that electrons and holes have the same relaxation time. At 300, 600 and 900 K the two sets disagree even in its sign, so the bands alone don't settle it.", "The highest power factor is sought among the dopings of 10¹⁷ to 10²¹ per cm³ that give the coefficient the carriers' own sign, and leave the Fermi level within 0.5 eV of the overlap. At 300, 600 and 900 K it is still rising at one of those limits. At 300, 600 and 900 K its coefficient is under 100 μV/K in size, so the carriers' own conduction of heat would leave a poor thermoelectric.", "The remaining notes are on the crystal's structure and ground state.", "The crystal lies 27 meV per atom above another structure of this formula, one built by analogy with a form of RhGe, in space group Pnma."]}, "run_times": {"this_property": ["r²SCAN+SOC single point with band energies, 4 runs (8 atoms, 432 k-points): from 32 s (bands at 22 k-points) to 2.1 min (bands at 257 k-points) on 16 vCPUs (AMD EPYC), summing to 5.5 min.", "BoltzTraP2, band interpolation and Boltzmann transport (8 atoms, 18 bands, 632 irreducible k-points): 24 s on 4 vCPUs (AMD EPYC).", "BoltzTraP2, band interpolation and search for valleys (8 atoms, 18 bands, 632 irreducible k-points): 20 s on 4 vCPUs (AMD EPYC).", "Together these used 91 vCPU-minutes."]}}